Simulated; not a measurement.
{"material": "amorphous SiO₂/largely crystalline HfO₂ with an oxide layer of Ca", "family": "dipole layers between amorphous silica and largely crystalline hafnia", "design": {"dopant": "Ca", "codopant": null, "share": 50}, "added_cations_1e14_per_cm2": {"Ca": 7.26}, "method": "Learned potentials made this structure. NEP89 quenched the two films, and PET-MAD relaxed them, and then, with every mass set to 25 u, melted the middle of the stack at 5000 K, held it at 3200 K for 4.5 ps, cooled it to 1400 K in 9 ps and then to 100 K, and relaxed it. r²SCAN at 500 eV (PAW, Γ point, dipole correction) then relaxed it for up to 12 steps, towards 0.12 eV/Å. Atoms tagged 0 stayed where the potentials put them, and those tagged 2 moved as one body. The undoped stacks' and crystalline oxides' values were calculated beforehand in the DFT code, with the same PAW files. A threshold shift is the vacuum step of a blank, which is the same stack with a layer of HfO₂, less this stack's.", "check_against_measurements": "This method missed its check: for six elements, differences between mean shifts were 0.32 V off, where 0.25 was allowed and predicting no change gives 0.44. That supports a large change's direction, and not its size. The other quantities are unchecked. No measured shift was compared for Ca.", "limits": "There is no silicon channel, gate metal or fixed charge, and the layer was put at the interface by hand. The potentials have no explicit long-range electrostatics. PET-MAD's energies favour large dipoles more than r²SCAN's do, so it probably exaggerates differences between layers. The slab's free faces can set its gap. The melt's height is fixed by an assumed volume for each oxide, which the added thickness mostly repeats.", "note": "This is one small glass. Its step scatters from glass to glass by 0.6 to 1.2 V, depending on the layer, so only the mean of many is a prediction. A state's shares are as the DFT code divides it among the atoms, and another division would give other shares.", "zero_of_the_shifts": "The blank only adds HfO₂ to HfO₂, which should shift nothing, yet its vacuum step lies 0.26 ± 0.05 V from that of the stack with no layer, for an unknown cause. So the zero of these shifts is unsure by about that much, and those from the blank were mostly more negative than the measured ones.", "threshold_shift_of_all_cells_V": {"mean": -0.842, "standard_error": 0.079, "cells": 128, "mean_from_the_stack_with_no_layer": -0.578}, "r2SCAN": {"vacuum_step_hafnia_less_silica_eV": -0.531, "slab_gap_eV": 4.353, "highest_filled_state_shares": {"Si": 0.0, "O": 0.95, "Hf": 0.04, "Ca": 0.01}, "lowest_empty_state_shares": {"Si": 0.12, "O": 0.67, "Hf": 0.11, "Ca": 0.1}, "threshold_shift_V": -1.401, "largest_force_left_eV_per_angstrom": 0.431, "dopants": {"Ca": {"effective_coordination_number": 4.89, "oxygen_bond_angstrom": 2.328, "share_of_its_oxygens_on_Si": 0.48, "share_of_its_oxygens_on_Hf": 0.67}}, "Si_O_Si_bridges": 41, "oxygens_on_one_Si": 14, "O_O_bonds": 0}, "structure_from_the_learned_potentials": {"cell_angstrom": [10.5, 10.5, 29.0], "elements": "Si O O O O Si Si O O O Si O Si O O Si Si O Si Si O O O O O O O Si O O Si O O O O O O O Si O Si Si O O Si O Si O O O O Si O O O O Si O O O Si O O Si O O Si O O Si Si Si O Hf Hf O O O O O O O O Hf O Hf O O O O O Hf O Hf O Hf O O O O O Hf Hf O O Hf Hf O O O O O Hf Hf O O O O Hf Hf O O O O Hf Hf O O O O Hf Hf O O Hf Hf O Hf Hf O O O Hf O Ca O Ca Ca Ca O O O O O O O Ca Ca Ca Ca", "tags": "0000010110110111001010101011001011000011011001010110110111100001101001002212221211111122212121211221211122121112221111221221121112222221122122111111111111111111", "positions_angstrom": [[2.89, 8.423, 6.018], [7.888, 6.806, 6.366], [8.286, 2.009, 7.344], [9.665, 8.575, 5.87], [4.387, 8.602, 5.442], [6.192, 4.876, 14.381], [6.776, 9.222, 8.899], [4.231, 3.453, 10.051], [10.224, 4.696, 12.785], [8.072, 8.752, 8.035], [9.61, 0.797, 12.85], [0.195, 5.581, 10.407], [1.938, 3.24, 7.085], [7.335, 0.04, 9.698], [9.205, 7.025, 13.32], [9.244, 6.252, 10.021], [1.843, 8.073, 8.559], [3.144, 2.26, 6.605], [1.748, 7.253, 18.539], [1.388, 6.0, 6.559], [6.208, 2.075, 10.785], [4.971, 0.527, 5.852], [3.902, 8.785, 11.666], [1.742, 9.541, 5.66], [8.238, 5.526, 11.194], [8.966, 5.626, 8.554], [9.225, 7.793, 10.247], [8.821, 5.589, 12.769], [0.643, 9.047, 8.018], [0.4, 2.81, 6.78], [0.418, 1.549, 10.317], [2.182, 4.626, 6.322], [3.602, 6.212, 11.299], [7.701, 4.825, 13.665], [7.006, 9.18, 5.607], [5.868, 2.868, 6.297], [1.496, 6.551, 8.091], [10.315, 5.756, 6.262], [2.807, 7.571, 11.505], [6.056, 8.305, 10.039], [8.16, 8.385, 6.441], [6.946, 0.669, 11.128], [10.235, 2.949, 10.784], [10.125, 0.452, 6.39], [8.85, 5.644, 6.93], [2.057, 1.658, 10.346], [0.329, 9.528, 6.48], [1.946, 8.143, 10.164], [4.987, 1.571, 8.356], [3.641, 2.838, 17.975], [1.732, 7.461, 12.717], [9.874, 1.693, 7.362], [0.017, 0.473, 11.48], [5.992, 10.178, 11.948], [2.157, 7.042, 5.582], [6.149, 7.535, 12.498], [5.508, 8.658, 11.584], [2.004, 4.006, 11.383], [9.778, 9.964, 13.738], [5.635, 9.435, 7.772], [4.702, 1.822, 6.764], [6.578, 3.609, 8.658], [3.113, 8.473, 7.635], [0.388, 4.313, 11.361], [9.762, 2.126, 13.717], [1.97, 3.516, 8.67], [2.629, 3.176, 10.104], [10.328, 1.296, 8.846], [8.047, 4.34, 6.466], [5.517, 2.641, 9.448], [7.188, 3.207, 7.188], [5.518, 9.542, 6.159], [3.606, 2.118, 21.73], [0.105, 0.648, 23.123], [8.92, 7.786, 17.996], [7.101, 2.118, 21.735], [5.35, 4.605, 23.5], [5.356, 7.046, 23.551], [5.307, 8.719, 19.99], [5.357, 9.855, 23.496], [8.744, 1.744, 16.2], [2.901, 6.528, 15.332], [10.258, 9.588, 17.616], [0.124, 10.213, 19.439], [5.197, 8.643, 15.877], [7.327, 5.234, 19.387], [0.102, 4.646, 21.543], [0.1, 7.369, 21.738], [0.11, 9.897, 21.539], [4.512, 10.373, 17.989], [1.858, 9.852, 23.494], [4.418, 6.861, 16.439], [3.602, 4.646, 21.544], [5.496, 3.063, 17.23], [0.103, 2.12, 21.737], [3.571, 4.326, 19.288], [1.637, 8.347, 19.801], [3.603, 7.367, 21.74], [8.851, 4.605, 23.498], [7.696, 9.561, 17.415], [7.107, 7.365, 21.732], [0.182, 2.658, 15.512], [9.28, 10.146, 15.914], [0.531, 7.14, 17.508], [1.857, 1.794, 23.546], [3.606, 0.648, 23.121], [0.169, 4.497, 19.331], [8.849, 7.05, 23.558], [9.042, 8.737, 19.822], [6.643, 1.566, 18.032], [8.857, 3.592, 19.877], [3.609, 9.892, 21.54], [7.104, 5.899, 23.127], [8.852, 3.235, 22.025], [2.005, 0.31, 19.061], [5.06, 1.491, 15.902], [4.559, 5.219, 17.677], [1.638, 3.699, 14.876], [7.102, 0.65, 23.126], [8.853, 8.485, 22.023], [5.46, 3.868, 19.834], [1.851, 4.602, 23.499], [8.857, 9.858, 23.491], [7.302, 4.064, 17.806], [8.522, 2.422, 18.106], [1.852, 8.483, 22.022], [1.95, 5.752, 19.129], [9.15, 1.014, 19.342], [10.348, 3.461, 17.562], [5.351, 1.798, 23.553], [5.352, 3.237, 22.025], [5.356, 8.483, 22.024], [1.847, 7.044, 23.552], [7.104, 9.895, 21.542], [0.098, 5.898, 23.128], [3.574, 9.423, 19.368], [1.799, 3.392, 19.931], [1.854, 3.236, 22.023], [3.6, 5.897, 23.13], [7.107, 6.888, 18.341], [8.851, 1.798, 23.552], [7.104, 4.643, 21.544], [5.978, 10.308, 16.536], [9.294, 5.995, 19.165], [5.7, 5.622, 11.321], [6.238, 3.658, 15.415], [2.908, 5.084, 13.537], [10.405, 8.504, 11.908], [7.058, 10.22, 19.45], [9.14, 8.074, 15.866], [5.126, 4.602, 13.218], [5.972, 6.229, 15.207], [3.178, 7.834, 17.959], [8.108, 1.042, 12.182], [7.357, 10.311, 14.965], [0.769, 0.856, 15.857], [2.783, 1.06, 17.016], [7.225, 8.018, 14.454], [7.173, 1.93, 14.36], [0.664, 7.151, 15.084]]}, "structure_after_r2SCAN": {"cell_angstrom": [10.5, 10.5, 29.0], "elements": "Si O O O O Si Si O O O Si O Si O O Si Si O Si Si O O O O O O O Si O O Si O O O O O O O Si O Si Si O O Si O Si O O O O Si O O O O Si O O O Si O O Si O O Si O O Si Si Si O Hf Hf O O O O O O O O Hf O Hf O O O O O Hf O Hf O Hf O O O O O Hf Hf O O Hf Hf O O O O O Hf Hf O O O O Hf Hf O O O O Hf Hf O O O O Hf Hf O O Hf Hf O Hf Hf O O O Hf O Ca O Ca Ca Ca O O O O O O O Ca Ca Ca Ca", "tags": "0000010110110111001010101011001011000011011001010110110111100001101001002212221211111122212121211221211122121112221111221221121112222221122122111111111111111111", "positions_angstrom": [[2.89, 8.423, 6.018], [7.888, 6.806, 6.366], [8.286, 2.009, 7.344], [9.665, 8.575, 5.87], [4.387, 8.602, 5.442], [6.267, 4.844, 14.322], [6.776, 9.222, 8.899], [4.268, 3.428, 10.059], [10.198, 4.699, 12.668], [8.072, 8.752, 8.035], [9.763, 0.806, 12.827], [0.262, 5.564, 10.324], [1.938, 3.24, 7.085], [7.343, 0.04, 9.686], [9.18, 7.032, 13.236], [9.329, 6.293, 9.978], [1.843, 8.073, 8.559], [3.144, 2.26, 6.605], [2.062, 7.245, 18.556], [1.388, 6.0, 6.559], [6.257, 2.045, 10.794], [4.971, 0.527, 5.852], [3.977, 8.773, 11.658], [1.742, 9.541, 5.66], [8.274, 5.588, 11.09], [8.966, 5.626, 8.554], [9.404, 7.83, 10.219], [8.831, 5.6, 12.664], [0.643, 9.047, 8.018], [0.4, 2.81, 6.78], [0.477, 1.536, 10.288], [2.182, 4.626, 6.322], [3.765, 6.225, 11.082], [7.691, 4.772, 13.464], [7.006, 9.18, 5.607], [5.868, 2.868, 6.297], [1.496, 6.551, 8.091], [10.315, 5.756, 6.262], [2.93, 7.537, 11.395], [6.103, 8.282, 10.031], [8.16, 8.385, 6.441], [7.031, 0.649, 11.145], [10.3, 2.935, 10.744], [10.125, 0.452, 6.39], [8.85, 5.644, 6.93], [2.115, 1.652, 10.312], [0.329, 9.528, 6.48], [2.012, 8.172, 10.144], [4.987, 1.571, 8.356], [3.996, 2.8, 18.019], [1.888, 7.298, 12.606], [9.874, 1.693, 7.362], [0.114, 0.445, 11.444], [6.114, 10.121, 11.964], [2.157, 7.042, 5.582], [6.202, 7.476, 12.487], [5.581, 8.618, 11.581], [2.048, 4.016, 11.369], [9.972, 9.994, 13.74], [5.635, 9.435, 7.772], [4.702, 1.822, 6.764], [6.578, 3.609, 8.658], [3.113, 8.473, 7.635], [0.428, 4.316, 11.299], [9.945, 2.152, 13.658], [1.97, 3.516, 8.67], [2.665, 3.18, 10.095], [10.328, 1.296, 8.846], [8.047, 4.34, 6.466], [5.548, 2.614, 9.459], [7.188, 3.207, 7.188], [5.518, 9.542, 6.159], [3.955, 2.093, 21.714], [0.454, 0.622, 23.108], [9.161, 7.707, 18.016], [7.45, 2.092, 21.719], [5.699, 4.58, 23.484], [5.705, 7.021, 23.535], [5.652, 8.666, 19.981], [5.706, 9.829, 23.481], [9.173, 1.675, 16.163], [3.168, 6.562, 15.333], [10.639, 9.734, 17.463], [0.452, 10.172, 19.385], [5.486, 8.623, 15.911], [7.646, 5.142, 19.387], [0.451, 4.62, 21.527], [0.449, 7.344, 21.722], [0.46, 9.871, 21.523], [4.892, 10.36, 18.073], [2.207, 9.826, 23.478], [4.672, 6.848, 16.439], [3.952, 4.621, 21.529], [5.818, 3.057, 17.235], [0.452, 2.095, 21.721], [3.896, 4.312, 19.284], [1.953, 8.32, 19.808], [3.953, 7.341, 21.725], [9.2, 4.58, 23.483], [7.992, 9.514, 17.402], [7.457, 7.34, 21.716], [0.41, 2.831, 15.465], [9.434, 9.989, 15.879], [0.808, 7.172, 17.568], [2.207, 1.768, 23.531], [3.955, 0.622, 23.106], [0.494, 4.467, 19.344], [9.198, 7.024, 23.542], [9.392, 8.721, 19.762], [7.01, 1.529, 17.947], [9.18, 3.548, 19.86], [3.959, 9.866, 21.524], [7.453, 5.874, 23.111], [9.201, 3.21, 22.01], [2.343, 0.262, 19.097], [5.335, 1.48, 15.93], [4.851, 5.177, 17.641], [1.24, 4.498, 14.876], [7.452, 0.624, 23.11], [9.202, 8.46, 22.007], [5.816, 3.855, 19.796], [2.2, 4.576, 23.483], [9.206, 9.833, 23.475], [7.658, 4.017, 17.767], [8.888, 2.377, 18.08], [2.202, 8.457, 22.007], [2.271, 5.735, 19.109], [9.489, 0.984, 19.344], [10.645, 3.468, 17.569], [5.7, 1.773, 23.537], [5.702, 3.212, 22.009], [5.706, 8.458, 22.008], [2.196, 7.018, 23.537], [7.453, 9.87, 21.526], [0.448, 5.872, 23.113], [3.914, 9.38, 19.393], [2.135, 3.378, 19.911], [2.203, 3.21, 22.007], [3.95, 5.872, 23.114], [7.4, 6.817, 18.352], [9.2, 1.773, 23.536], [7.454, 4.618, 21.528], [6.243, 10.308, 16.55], [9.604, 5.951, 19.156], [5.812, 5.552, 11.306], [6.457, 3.65, 15.371], [2.964, 5.272, 13.455], [10.546, 8.441, 11.982], [7.364, 10.221, 19.438], [9.35, 7.954, 15.87], [5.12, 4.6, 13.238], [6.163, 6.202, 15.158], [3.483, 7.82, 17.96], [8.226, 1.021, 12.176], [7.579, 10.297, 14.954], [1.56, 1.375, 15.601], [3.131, 1.036, 17.062], [7.343, 7.993, 14.407], [7.504, 1.96, 14.398], [0.841, 6.67, 15.316]]}, "run_times": ["melt and quench of 2 cells with the learned potential PET-MAD, 64 runs (160 atoms): 2,224 to 5,007 s each on 4 vCPUs (AMD EPYC, Intel Xeon).", "r²SCAN relaxation, 128 runs (160 atoms): 94 to 841 s each on 16 vCPUs (AMD EPYC, Intel Xeon).", "HSE06 single point, 4 runs (160 atoms): 440 to 697 s each on 16 vCPUs (AMD EPYC, Intel Xeon)."]}